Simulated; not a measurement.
{"formula": "PbEuTe2", "space_group": "P4/mmm", "property": "Mössbauer parameters", "of": {"nucleus": "151Eu"}, "method": {"name": "r²SCAN+rVV10", "program": "dft", "known_error": "In our tests its isomer shifts missed 26 measured ones by 1.3 mm/s on average, of a range of 14."}, "notes": ["The parameters are for atoms at rest. Velocities are for the γ ray of 21.54 keV. The coupling is eQVzz, for the ground level's tabulated quadrupole moment Q of +903 mb (Stone, IAEA, INDC(NDS)-0833, 2021).", "The isomer shift is against EuF₃, from the density at the nucleus by a straight line that is fitted to the measured shifts of 26 sites. It spreads the shifts of Eu(II) about half as widely again as they are measured. For Eu(III) it has held only in oxides and a fluoride. Beside Cl and Br, r²SCAN left that ion partly divalent, and its shift 4 mm/s too low. We haven't compared this nucleus's calculated couplings with measured ones.", "Spin–orbit coupling is left out, which can move the gradients at and beside Pb, Eu and Te. In our tests it moved some heavy elements' by next to nothing, and Bi's in Bi₂Se₃ by over half.", "The gradients are those of the magnetic state, whose order, uneven filling of the orbitals or slight distortion can give a site a gradient or an asymmetry that the structure's symmetry forbids.", "The remaining notes are on the crystal's structure and ground state.", "r²SCAN can make the volume of a compound of divalent Eu 5% too small.", "r²SCAN puts europium's filled 4f states too high, so the real gap may be much wider than r²SCAN's.", "With spin–orbit coupling a gap in r²SCAN+rVV10 is usually too narrow, so it needn't be nearer the real one than the gap without.", "r²SCAN+rVV10 can choose the wrong magnetic order, or give one to a crystal that really has none."], "structure": {"cell": {"a": 4.607, "c": 6.527}, "sites": [["Pb", "1a", 0, 0, 0], ["Eu", "1d", 0.5, 0.5, 0.5], ["Te", "1b", 0, 0, 0.5], ["Te", "1c", 0.5, 0.5, 0]], "relaxed_in": "r²SCAN+rVV10", "starting_structure": "a calculated one from the Materials Project"}, "values": {"sites": {"Eu": {"isomer_shift_mm_per_s": -11.9, "quadrupole_coupling_mm_per_s": 1.13, "Vzz_1e21_V_per_m2": 0.9, "asymmetry": 0.03, "Vzz_axis": "along c (towards a neighbouring Te)"}}}, "ground_state": {"method": "r²SCAN+rVV10", "program": "dft", "energy_above_hull_meV_per_atom": 5, "magnetic_order": "antiferromagnetic"}, "notes_on_the_results": {"notes": ["No hyperfine field is given, since in our tests at Eu and Gd its contact part was 3 to 8 times the whole measured field."]}, "run_times": {"this_property": ["r²SCAN+rVV10 single point with electric field gradients (8 atoms, 768 k-points, spin-polarised): 75 s on 16 vCPUs (Intel Xeon)."]}}